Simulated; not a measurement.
{"formula": "C3H6KO7P", "space_group": "P2_12_12_1", "property": "effective masses", "method": {"name": "r²SCAN+rVV10 without spin–orbit coupling or phonons, as the bare bands' conductivity masses, averaged over each edge's carriers at 300 K", "program": "The DFT code and BoltzTraP2 26.3.1"}, "notes": ["A carrier's mass is the harmonic mean over directions.", "The distance to the next band is the least at one k-point, among the states within 0.1 eV of the edge.", "A density-of-states mass gives the effective density of states at 300 K, and can lie under the conductivity mass where a band isn't parabolic.", "Values are capped at 50 mₑ. A heavier mass is only rough, and the interpolation's noise can make it far too light.", "The remaining notes are on the crystal's structure and ground state.", "The gap in r²SCAN+rVV10 is typically 20 to 30% too narrow, by our tests."], "caution": "Some of these results are doubtful; see the notes after them.", "structure": {"cell": {"a": 7.17, "b": 7.425, "c": 14.395}, "sites": [["K", "4a", 0.1004, 0.0029, 0.1837], ["H", "4a", 0.0652, 0.7125, 0.7018], ["H", "4a", 0.06, 0.5209, 0.9875], ["H", "4a", 0.1033, 0.0937, 0.3818], ["H", "4a", 0.1303, 0.7781, 0.5533], ["H", "4a", 0.1449, 0.8371, 0.9648], ["H", "4a", 0.2148, 0.4306, 0.5349], ["C", "4a", 0.0755, 0.7171, 0.8355], ["C", "4a", 0.2061, 0.7348, 0.9189], ["C", "4a", 0.2032, 0.5583, 0.9713], ["P", "4a", 0.2345, 0.2185, 0.9177], ["O", "4a", 0.0308, 0.1911, 0.8938], ["O", "4a", 0.0903, 0.1865, 0.6544], ["O", "4a", 0.1082, 0.2243, 0.395], ["O", "4a", 0.1266, 0.8753, 0.3573], ["O", "4a", 0.1581, 0.7332, 0.7542], ["O", "4a", 0.2114, 0.5733, 0.411], ["O", "4a", 0.2471, 0.831, 0.5238]], "relaxed_in": "r²SCAN+rVV10", "starting_structure": "a measured one from the Crystallography Open Database"}, "values": {"electron_mass_mₑ": 26, "electron_masses_by_direction_mₑ": {"along b": 20, "along c": 21, "along a": "over 50"}, "electron_density_of_states_mass_mₑ": 14, "effective_density_of_conduction_states_at_300_K_per_cm3": 1.3e+21, "conduction_bottom_at": "Γ", "distance_to_the_next_conduction_band_eV": 0.0, "hole_mass_mₑ": 14, "hole_masses_by_direction_mₑ": {"along a": 5.4, "along c": "over 50", "along b": "over 50"}, "hole_density_of_states_mass_mₑ": 15, "effective_density_of_valence_states_at_300_K_per_cm3": 1.4e+21, "valence_top_at": "Γ", "distance_to_the_next_valence_band_eV": 0.0}, "ground_state": {"method": "r²SCAN+rVV10", "program": "dft", "energy_above_hull_meV_per_atom": 125, "magnetic_order": "none"}, "notes_on_the_results": {"notes": ["Electrons, whose edge lies at Γ: 19.7 mₑ along b, 20.7 along c and 63 along a, with a harmonic mean of 26.1. Their density-of-states mass, with all bands and valleys, is 14.2 mₑ. At the edge's own wavevector, the next band lies 0.08 eV higher. Among the states within 0.1 eV of the edge, that vertical distance falls to zero.", "Holes, whose edge lies at Γ: 5.43 mₑ along a, 54 along c and 170 along b, with a harmonic mean of 14.4. Their density-of-states mass, with all bands and valleys, is 14.9 mₑ. At the edge's own wavevector, the next band lies 0.03 eV lower. Among the states within 0.1 eV of the edge, that vertical distance falls to zero."], "on_the_method": {"known_error": "We have no test on bands as narrow as its electrons' and holes', whose masses depend strongly on the functional, and whose real carriers often hop as small polarons."}}, "run_times": {"this_property": ["r²SCAN+rVV10 single point with band energies, 6 runs (72 atoms, 18 k-points): from 19 s (bands at 1 k-point) to 4.6 min (bands at 320 k-points) on 16 vCPUs (AMD EPYC), summing to 13 min.", "BoltzTraP2, band interpolation and Boltzmann transport (72 atoms, 8 bands, 131 irreducible k-points): 3 s on 4 vCPUs (AMD EPYC).", "Together these used 3.5 vCPU-hours."]}}